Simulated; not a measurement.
{"formula": "BaZrV2O8", "space_group": "P-3m1", "property": "Seebeck coefficient against doping and temperature", "of": {"carriers": "holes"}, "method": {"name": "Boltzmann equation at a constant relaxation time, on HSE06's bands with spin–orbit coupling, as our own script fitted them to its levels and r²SCAN's", "program": "The DFT code and BoltzTraP2 26.3.1", "known_error": "In our only tests with gaps over 1 eV in r²SCAN, on three oxides and TiCoSb, whose gaps reach 2.2 eV, it fell short of all 14 measured coefficients, typically by a third."}, "notes": ["BoltzTraP2 interpolated the bands from 60 k-points that symmetry leaves distinct, and misses further points near the edges by about 1 meV.", "Each mass is that of one parabolic band with as many holes and the same conductivity or Seebeck coefficient.", "While one sign of carrier conducts, the coefficient depends on how the relaxation time changes with energy, and not on its length. The second set of values has scattering in proportion to the density of states, which in doped crystals missed measurements by more, nearly always falling short, and sometimes had the wrong sign.", "Doping only moves the Fermi level in the static crystal's bands, which is crude at 10²¹ per cm³. Phonon drag and polarons are left out, and whether the crystal can be so doped or so heated isn't calculated.", "The remaining notes are on the crystal's structure and ground state.", "In our tests on thirteen oxides of pentavalent V, the gap in r²SCAN was from 13% narrower than the measured one to 30% wider, and more often wider."], "caution": "Some of these results are doubtful; see the notes after them.", "values": {"net_doping_per_cm3": [1e+18, 1e+19, 1e+20, 1e+21], "seebeck_coefficient_microvolt_per_K": {"300 K": [626, 428, 230, 74], "600 K": [716, 517, 321, 152], "900 K": [784, 586, 389, 206]}, "seebeck_coefficient_with_scattering_by_density_of_states_microvolt_per_K": {"300 K": [610, 412, 214, 13], "600 K": [662, 464, 265, 68], "900 K": [708, 510, 312, 118]}, "seebeck_coefficient_by_axis_microvolt_per_K": {"a": {"300 K": [625, 427, 229, 66], "600 K": [707, 509, 312, 139], "900 K": [773, 574, 378, 195]}, "c": {"300 K": [987, 793, 614, 327], "600 K": [947, 748, 544, 298], "900 K": [910, 712, 511, 296]}}, "conductivity_over_relaxation_time_1e18_per_ohm_m_s": {"300 K": [0.014, 0.14, 1.4, 11], "600 K": [0.012, 0.12, 1.1, 9.8], "900 K": [0.0091, 0.091, 0.9, 8.1]}, "conductivity_over_relaxation_time_by_axis_1e18_per_ohm_m_s": {"a": {"300 K": [0.02, 0.2, 2.0, 17], "600 K": [0.017, 0.17, 1.6, 14], "900 K": [0.013, 0.13, 1.2, 11]}, "c": {"300 K": [0.00011, 0.0011, 0.012, 1.1], "600 K": [0.0013, 0.013, 0.14, 2.4], "900 K": [0.0023, 0.023, 0.23, 2.7]}}, "fermi_level_below_the_valence_band_top_eV": {"300 K": [-0.13, -0.07, -0.01, 0.11], "600 K": [-0.32, -0.2, -0.07, 0.08], "900 K": [-0.53, -0.35, -0.17, 0.03]}, "conductivity_mass_in_electron_masses": {"300 K": [2.1, 2.1, 2.1, 2.5], "600 K": [2.4, 2.4, 2.5, 2.9], "900 K": [3.1, 3.1, 3.1, 3.5]}, "seebeck_mass_in_electron_masses": {"300 K": [2.8, 2.8, 2.7, 2.5], "600 K": [2.8, 2.8, 2.8, 3.1], "900 K": [3.2, 3.2, 3.2, 3.4]}, "highest_power_factor_over_relaxation_time_1e10_W_per_m_K2_s": {"300 K": 7.9, "600 K": 23, "900 K": 34}, "doping_at_that_power_factor_per_cm3": {"300 K": 2e+20, "600 K": 1e+21, "900 K": 1e+21}, "seebeck_coefficient_at_that_power_factor_microvolt_per_K": {"300 K": 170, "600 K": 152, "900 K": 206}, "gap_of_these_bands_eV": 4.54}, "structure": {"cell": {"a": 5.627, "c": 7.311}, "sites": [["Ba", "1a", 0, 0, 0], ["Zr", "1b", 0, 0, 0.5], ["V", "2d", "1/3", "2/3", 0.2462], ["O", "2d", "1/3", "2/3", 0.0217], ["O", "6i", 0.1648, 0.8352, 0.3196]], "relaxed_in": "r²SCAN", "starting_structure": "a calculated one, made by putting other elements into a structure from the Materials Project or the Crystallography Open Database and relaxing it with the learned potential PET-OMat"}, "ground_state": {"method": "r²SCAN", "program": "dft", "energy_above_hull_meV_per_atom": 0, "magnetic_order": "none"}, "notes_on_the_results": {"notes": ["The bands are r²SCAN's, corrected by a fit to HSE06's own levels at 49 k-points. Near the edges the fit misses a point that is left out of it by about 2 meV, on average.", "The bands have a gap of 4.54 eV, against a gap of 3.42 eV in r²SCAN with spin–orbit coupling.", "Within 0.3 eV of their top, the valence bands have maxima at Γ (one valley), at a point near k = (0, 0.14, 0.27) (one valley, 0.23 eV lower) and at A (one valley, 0.30 eV lower). Here k is in the reciprocal axes of the conventional cell. Valleys with a barrier of under 15 meV between them count as one.", "The values without an axis are for grains of all orientations side by side. It can conduct under 5% as well along c as it does at best, so the coefficient there is of little use.", "The highest power factor is sought among the dopings of 10¹⁷ to 10²¹ per cm³ that give the coefficient the carriers' own sign, and leave the Fermi level within 0.5 eV of the gap. At 600 and 900 K it is still rising at one of those limits."]}, "run_times": {"this_property": ["r²SCAN+SOC single point with band energies, 3 runs (12 atoms, 4×4×4 k-mesh): from 6 s (bands at 6 k-points) to 15 s (bands at 49 k-points) on 16 vCPUs (AMD EPYC), summing to 32 s.", "Gaussian-process model of a hybrid's correction to the bands, 3 runs: 1 s each on 4 vCPUs (AMD EPYC), summing to 3 s.", "HSE06+SOC single point with band energies, 2 runs (12 atoms, 18 k-points, light settings): 91 s (bands at 19 k-points) and 1.9 min (bands at 24 k-points) on 16 vCPUs (AMD EPYC).", "BoltzTraP2, band interpolation and Boltzmann transport (12 atoms, 11 bands, 60 irreducible k-points): 5 s on 4 vCPUs (AMD EPYC).", "BoltzTraP2, band interpolation and search for valleys (12 atoms, 11 bands, 60 irreducible k-points): 2 s on 4 vCPUs (AMD EPYC).", "Together these used 64 vCPU-minutes."]}}